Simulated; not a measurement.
{"case": "Cl as an interstitial at the interface of GaP on Si(001)", "method": "The results below are calculated by density functional theory, and not measured. Each follows the name of its functional. The learned potential PET-MAD relaxed 148 starting structures. From its lowest, the roomiest holes, forms found in other regions and displacements of the best, r²SCAN in our DFT code (PAW, 500 eV, Gaussian smearing of 0.1 eV) relaxed 41 to 0.02 eV/Å on a shifted 3×3 k-mesh, and gave the listed sites' values on 7×7. The cell keeps the clean superlattice's size. HSE06, also in our DFT code, ran on the whole cell at r²SCAN's structures. Its value is its difference from r²SCAN on 3×3, added to r²SCAN's. Taking that on 2×2 instead moves the energies and shifts that are given by up to 0.02 eV. Band edges are the bulk crystal's in the same functional, placed in the cell by the potential at its atoms. A site has spin only where a moment is given, but HSE06 also allows it on the others that have no wide gap. Nothing has spin–orbit coupling.", "check_against_measurements": "Eight partition energies, of B, P and As between Si or Ge and SiGe and of Be and Zn at junctions on GaAs and InP, were compared with values worked out from measured concentrations, after scaling to the measured alloy where that differed. r²SCAN had the preferred side right in all eight and missed them by 0.05 eV (root mean square), and HSE06 by 0.07 eV, against 0.12 eV for guessing no preference. Arsenic was tested only against Ge, and the values on Si are means over two ordered alloys, of which that with 25% Ge gave P no preference. No measurement tested the segregation energies to the interface itself, the shifts, the offsets, any interstitial, any other dopant or host, or any other sort of junction.", "numerical_checks": "In 13 cases at such junctions, r²SCAN single points in VASP came within 0.02 eV of our DFT code's for one segregation energy each and any shift, and a finer k-mesh moved those by up to 0.02 eV. A longer search found no lower site for that energy. In eight more, with Li, Na, Cu, Br, Tl, Pb, Sc and Cd, r²SCAN in VASP came within 0.03 eV.", "limits": "This is one ordered interface at 0 K, with one dopant atom in each cell. It has no steps, dislocations, vacancies, clusters or second phases, which can dominate a real sample, and nothing tests whether so much of the dopant would dissolve.", "interface": "Calculated figures here are r²SCAN's, unless another method is named. The cell is a coherent (001) superlattice of 27 Å of Si and 27 Å of GaP, in the diamond and zinc-blende structures, at r²SCAN's lattice constant of Si (a = 5.444 Å). The GaP is compressed by 0.1% in the plane. Each interface has one plane of Si and Ga in a chequered pattern, between a plane of Si and one of P, which keeps it neutral. The atoms and the period were relaxed in r²SCAN from the ideal lattice's sites. No other arrangement was tried, and there are no dislocations.", "definitions": "The segregation energy is that of the cell with Cl on the lowest site found at the interface, less that with it on the lowest found in one side's interior, both as an interstitial. It is negative where the dopant prefers the interface, which reaches from about 3.4 Å under the boundary to 3.4 Å over it. The boundary is the height at which Si, below, meets GaP. The energies in sites count from that lowest site at the interface. Every cell is neutral and has one dopant, so in an interior too the dopants form a sheet. Its carriers can pass to the other side, 1 to 2 nm away, so that reference isn't a bulk crystal's at a set Fermi level. The shift is the rise that the dopant gives to the bands of GaP against those of Si, from the electrostatic potential at each side's deep atoms, followed along its slope to the boundary. Only one of the cell's two interfaces is doped. An offset is the edge of GaP less that of Si. Cl was also tried in place of Si, with DFT only where the potential put that near the lowest. Sites that replace different atoms are compared at the chemical potentials that the crystals Si and GaP set. It wasn't tried in place of Ga or P, where it may lie lower.", "warnings": ["There is no value at a lower density, so how far the results are from a lone dopant's is untested.", "Some of these results are doubtful; see the notes after them."], "dopant_density_in_1e14_per_cm2": 1.69, "segregation_energy_eV": {"from the interior of Si": {"r2SCAN": -0.04, "HSE06": -0.05}, "from the interior of GaP": {"r2SCAN": null, "HSE06": null}}, "band_offset_shift_eV": {"r2SCAN": null, "HSE06": null}, "lowest_site_at_the_interface": {"relaxed_in": "r2SCAN", "place": "the interface", "sort": "as an interstitial", "height_over_the_boundary_A": -4.1, "neighbours": "2 Si at 2.17 to 2.19 Å", "largest_move_of_another_atom_A": 0.7}, "partition_energy_eV": {"inside GaP less inside Si": {"r2SCAN": null, "HSE06": null}}, "band_offsets_eV": {"r2SCAN": {"clean": {"valence": -0.71, "conduction": 0.36}}, "HSE06": {"clean": {"valence": -0.76, "conduction": 0.32}}}, "sites": [{"relaxed_in": "r2SCAN", "place": "the interior of Si", "sort": "as an interstitial", "height_over_the_boundary_A": -16.3, "neighbours": "2 Si at 2.17 to 2.18 Å", "largest_move_of_another_atom_A": 0.8, "counts_as_the_interface": false, "energy_eV": {"r2SCAN": 0.05}}, {"relaxed_in": "r2SCAN", "place": "the interior of Si", "sort": "as an interstitial", "height_over_the_boundary_A": -15.0, "neighbours": "2 Si at 2.17 to 2.18 Å", "largest_move_of_another_atom_A": 0.8, "counts_as_the_interface": false, "energy_eV": {"r2SCAN": 0.04, "HSE06": 0.05}}, {"relaxed_in": "r2SCAN", "place": "the interface", "sort": "as an interstitial", "height_over_the_boundary_A": -4.1, "neighbours": "2 Si at 2.17 to 2.19 Å", "largest_move_of_another_atom_A": 0.7, "counts_as_the_interface": true, "energy_eV": {"r2SCAN": 0.0, "HSE06": 0.0}, "band_offset_shift_eV": {"r2SCAN": null, "HSE06": null}}, {"relaxed_in": "r2SCAN", "place": "the interface", "sort": "as an interstitial", "height_over_the_boundary_A": -2.7, "neighbours": "2 Si at 2.15 to 2.19 Å", "largest_move_of_another_atom_A": 0.8, "counts_as_the_interface": true, "energy_eV": {"r2SCAN": 0.13}, "band_offset_shift_eV": {"r2SCAN": null}}, {"relaxed_in": "r2SCAN", "place": "the interface", "sort": "as an interstitial", "height_over_the_boundary_A": -2.7, "neighbours": "2 Si at 2.17 to 2.19 Å", "largest_move_of_another_atom_A": 0.8, "counts_as_the_interface": true, "energy_eV": {"r2SCAN": 0.02, "HSE06": 0.02}, "band_offset_shift_eV": {"r2SCAN": null, "HSE06": null}}, {"relaxed_in": "r2SCAN", "place": "the interface", "sort": "as an interstitial", "height_over_the_boundary_A": -1.3, "neighbours": "2 Si at 2.19 to 2.20 Å", "largest_move_of_another_atom_A": 0.8, "counts_as_the_interface": true, "energy_eV": {"r2SCAN": 0.03}, "band_offset_shift_eV": {"r2SCAN": null}}, {"relaxed_in": "r2SCAN", "place": "the interior of GaP", "sort": "as an interstitial", "height_over_the_boundary_A": 11.0, "neighbours": "1 Ga at 2.19 Å", "largest_move_of_another_atom_A": 1.0, "moment_muB": {"r2SCAN": 1.0}, "counts_as_the_interface": false, "energy_eV": {"r2SCAN": 0.71, "HSE06": 0.69}}, {"relaxed_in": "r2SCAN", "place": "the interior of GaP", "sort": "as an interstitial", "height_over_the_boundary_A": 13.5, "neighbours": "1 Ga at 2.19 Å", "largest_move_of_another_atom_A": 1.0, "moment_muB": {"r2SCAN": 1.0}, "counts_as_the_interface": false, "energy_eV": {"r2SCAN": 0.72}}], "change_in_an_electrons_potential_energy": {"about": "In r²SCAN, with the dopant on that lowest site: the median over the other atoms in slices of 4 Å, against the deep atoms of Si.", "height_over_the_boundary_A": [-25, -22, -18, -14, -10, -5, -2, 2, 5, 10, 14, 18, 22, 26], "eV": [0.0, 0.01, 0.01, 0.0, -0.05, -0.19, -0.22, -0.1, -0.07, -0.05, -0.04, -0.03, -0.02, -0.01]}, "why_null": ["For r²SCAN's segregation energy from GaP, HSE06's segregation energy from GaP, r²SCAN's partition energy and HSE06's partition energy: the low forms of this sort in the interior of GaP all bond across the cell, and the site that is left lies so far above them that it may not be a lone dopant's lowest.", "For r²SCAN's shift, HSE06's shift and a shift in sites: the doped cell has a partly filled band or bent bands, so that the shift depends on where it's read."], "structures": {"about": "Cartesian positions in Å, both relaxed in r²SCAN. The doped one has the lowest site at the interface, and began from PET-MAD's relaxed structure. Atoms count from 1.", "cell": [[7.6995, 0.0, 0.0], [0.0, 7.6995, 0.0], [0.0, 0.0, 54.4692]], "boundary_z": 26.53, "clean": ["Si 1.954 0.000 0.697", "Si 5.804 3.850 0.697", "Si 5.744 0.000 0.697", "Si 1.895 3.850 0.697", "Si 1.924 1.925 2.053", "Si 5.774 5.775 2.053", "Si 1.924 5.775 2.053", "Si 5.774 1.925 2.053", "Si 3.849 1.946 3.414", "Si -0.001 5.796 3.414", "Si 3.849 5.754 3.414", "Si -0.001 1.904 3.415", "Si -0.001 0.000 4.793", "Si 3.849 3.850 4.792", "Si 3.849 0.000 4.757", "Si -0.001 3.850 4.757", "Si 1.932 0.000 6.136", "Si 5.782 3.850 6.136", "Si 5.766 0.000 6.136", "Si 1.917 3.850 6.136", "Si 1.924 1.925 7.497", "Si 5.774 5.775 7.497", "Si 1.924 5.775 7.497", "Si 5.774 1.925 7.497", "Si 3.849 1.928 8.858", "Si -0.001 5.778 8.858", "Si 3.849 5.772 8.858", "Si -0.001 1.922 8.857", "Si -0.001 0.000 10.221", "Si 3.849 3.850 10.221", "Si 3.849 0.000 10.216", "Si -0.001 3.850 10.216", "Si 1.925 0.000 11.580", "Si 5.775 3.850 11.580", "Si 5.773 0.000 11.580", "Si 1.923 3.850 11.580", "Si 1.924 1.925 12.941", "Si 5.774 5.775 12.941", "Si 1.924 5.775 12.941", "Si 5.774 1.925 12.941", "Si 3.849 1.924 14.302", "Si -0.001 5.774 14.302", "Si 3.849 5.775 14.302", "Si -0.001 1.926 14.302", "Si -0.001 0.000 15.661", "Si 3.849 3.850 15.661", "Si 3.848 0.000 15.665", "Si -0.001 3.850 15.665", "Si 1.921 0.000 17.024", "Si 5.771 3.850 17.024", "Si 5.776 0.000 17.024", "Si 1.927 3.850 17.024", "Si 1.924 1.925 18.385", "Si 5.774 5.775 18.385", "Si 1.924 5.775 18.385", "Si 5.773 1.925 18.385", "Si 3.849 1.917 19.746", "Si -0.001 5.767 19.746", "Si 3.849 5.783 19.746", "Si -0.001 1.933 19.746", "Si -0.001 0.000 21.089", "Si 3.849 3.850 21.089", "Si 3.849 0.000 21.125", "Si -0.001 3.850 21.125", "Si 1.903 0.000 22.467", "Si 5.753 3.850 22.467", "Si 5.795 0.000 22.467", "Si 1.945 3.850 22.467", "Si 1.924 1.925 23.829", "Si 5.774 5.774 23.829", "Si 1.924 5.775 23.829", "Si 5.774 1.925 23.829", "Si 3.849 1.894 25.184", "Si 0.000 5.745 25.184", "Si 3.849 5.803 25.184", "Si -0.001 1.954 25.185", "Ga -0.001 0.000 26.506", "Ga 3.849 3.849 26.506", "Si 3.849 -0.001 26.549", "Si 0.000 3.850 26.549", "P 1.971 0.000 27.891", "P 5.821 3.850 27.890", "P 5.727 0.000 27.891", "P 1.877 3.849 27.891", "Ga 1.924 1.924 29.258", "Ga 5.774 5.775 29.259", "Ga 1.925 5.774 29.259", "Ga 5.774 1.925 29.258", "P 3.849 1.945 30.623", "P 0.000 5.795 30.623", "P 3.850 5.754 30.623", "P -0.001 1.904 30.623", "Ga 0.000 0.000 32.006", "Ga 3.849 3.850 32.006", "Ga 3.849 0.000 31.971", "Ga 0.000 3.850 31.971", "P 1.932 0.000 33.353", "P 5.782 3.850 33.353", "P 5.767 0.000 33.353", "P 1.917 3.850 33.353", "Ga 1.925 1.925 34.718", "Ga 5.774 5.775 34.718", "Ga 1.925 5.775 34.718", "Ga 5.774 1.925 34.718", "P 3.850 1.927 36.082", "P 0.000 5.777 36.082", "P 3.849 5.773 36.082", "P 0.000 1.923 36.082", "Ga 0.000 0.000 37.448", "Ga 3.849 3.850 37.448", "Ga 3.850 0.000 37.445", "Ga 0.000 3.850 37.445", "P 1.925 0.000 38.811", "P 5.775 3.850 38.811", "P 5.774 0.000 38.811", "P 1.924 3.850 38.811", "Ga 1.924 1.925 40.176", "Ga 5.774 5.775 40.176", "Ga 1.924 5.775 40.176", "Ga 5.774 1.925 40.176", "P 3.849 1.925 41.540", "P 0.000 5.774 41.540", "P 3.849 5.775 41.540", "P 0.000 1.926 41.540", "Ga -0.001 0.000 42.903", "Ga 3.849 3.850 42.903", "Ga 3.849 0.000 42.906", "Ga 0.000 3.850 42.906", "P 1.922 0.000 44.269", "P 5.772 3.850 44.269", "P 5.776 0.000 44.269", "P 1.926 3.850 44.269", "Ga 1.924 1.925 45.634", "Ga 5.774 5.775 45.634", "Ga 1.924 5.775 45.634", "Ga 5.774 1.925 45.634", "P 3.849 1.918 46.998", "P -0.001 5.767 46.998", "P 3.849 5.783 46.998", "P -0.001 1.933 46.998", "Ga 0.000 0.000 48.345", "Ga 3.849 3.850 48.345", "Ga 3.849 0.000 48.380", "Ga -0.001 3.850 48.380", "P 1.904 0.000 49.728", "P 5.753 3.850 49.728", "P 5.794 0.000 49.728", "P 1.945 3.850 49.728", "Ga 1.924 1.925 51.093", "Ga 5.774 5.775 51.093", "Ga 1.924 5.775 51.093", "Ga 5.774 1.925 51.092", "P 3.849 1.878 52.460", "P -0.001 5.728 52.461", "P 3.849 5.822 52.461", "P -0.001 1.972 52.460", "Ga -0.001 0.001 53.845", "Ga 3.849 3.850 53.845", "Si 3.849 0.000 53.802", "Si -0.001 3.850 53.802"], "doped": ["Si 1.948 -0.020 0.685", "Si 5.798 3.830 0.686", "Si 5.739 -0.020 0.685", "Si 1.889 3.831 0.685", "Si 1.917 1.903 2.035", "Si 5.767 5.753 2.037", "Si 1.917 5.753 2.037", "Si 5.767 1.903 2.036", "Si 3.841 1.918 3.392", "Si -0.008 5.768 3.394", "Si 3.841 5.726 3.394", "Si -0.008 1.876 3.392", "Si -0.009 -0.029 4.768", "Si 3.840 3.819 4.765", "Si 3.840 -0.029 4.731", "Si -0.009 3.819 4.730", "Si 1.923 -0.035 6.107", "Si 5.773 3.812 6.102", "Si 5.757 -0.035 6.105", "Si 1.907 3.813 6.105", "Si 1.915 1.888 7.465", "Si 5.763 5.734 7.456", "Si 1.915 5.736 7.461", "Si 5.763 1.888 7.463", "Si 3.840 1.885 8.822", "Si -0.014 5.731 8.813", "Si 3.841 5.725 8.815", "Si -0.012 1.879 8.820", "Si -0.016 -0.051 10.171", "Si 3.839 3.807 10.182", "Si 3.841 -0.051 10.169", "Si -0.014 3.807 10.174", "Si 1.911 -0.063 11.516", "Si 5.764 3.801 11.539", "Si 5.763 -0.056 11.532", "Si 1.910 3.803 11.532", "Si 1.908 1.859 12.861", "Si 5.762 5.724 12.902", "Si 1.909 5.726 12.895", "Si 5.763 1.867 12.887", "Si 3.821 1.851 14.220", "Si -0.012 5.720 14.263", "Si 3.833 5.720 14.256", "Si -0.001 1.855 14.231", "Si -0.010 -0.047 15.620", "Si 3.815 3.764 15.571", "Si 3.829 -0.047 15.613", "Si 0.003 3.769 15.589", "Si 1.912 -0.052 16.990", "Si 5.749 3.720 16.889", "Si 5.757 -0.042 16.969", "Si 1.919 3.774 16.967", "Si 1.912 1.871 18.367", "Si 5.741 5.645 18.184", "Si 1.918 5.701 18.322", "Si 5.752 1.879 18.369", "Si 3.827 1.873 19.757", "Si -0.089 5.618 19.559", "Si 3.901 5.653 19.613", "Si -0.013 1.887 19.736", "Si -0.115 -0.192 20.887", "Si 3.849 3.843 21.113", "Si 3.965 -0.152 20.978", "Si 0.004 3.862 21.113", "Si 1.912 -0.595 22.040", "Si 5.770 3.873 22.477", "Si 5.821 -0.029 22.456", "Si 1.953 4.225 22.498", "Si 1.975 2.641 24.331", "Si 5.782 5.792 23.866", "Si 1.923 6.003 24.022", "Si 5.822 1.943 23.825", "Si 3.975 1.966 25.291", "Si -0.037 5.827 25.279", "Si 3.893 5.877 25.269", "Si -0.055 2.074 25.337", "Ga 0.003 0.086 26.605", "Ga 3.901 3.935 26.623", "Si 3.891 0.072 26.642", "Si -0.038 3.961 26.687", "P 1.994 0.069 27.964", "P 5.822 3.963 28.060", "P 5.745 0.084 28.010", "P 1.887 3.917 27.966", "Ga 1.934 1.994 29.344", "Ga 5.783 5.879 29.406", "Ga 1.942 5.842 29.342", "Ga 5.780 2.006 29.378", "P 3.848 2.009 30.718", "P 0.027 5.865 30.721", "P 3.846 5.829 30.728", "P 0.016 1.966 30.714", "Ga 0.018 0.065 32.100", "Ga 3.853 3.913 32.096", "Ga 3.848 0.069 32.070", "Ga 0.016 3.912 32.057", "P 1.939 0.060 33.451", "P 5.792 3.905 33.429", "P 5.776 0.056 33.432", "P 1.925 3.905 33.441", "Ga 1.931 1.982 34.806", "Ga 5.782 5.827 34.792", "Ga 1.931 5.828 34.801", "Ga 5.782 1.979 34.793", "P 3.859 1.974 36.155", "P 0.004 5.822 36.154", "P 3.858 5.818 36.153", "P 0.003 1.970 36.156", "Ga 0.003 0.044 37.516", "Ga 3.856 3.894 37.517", "Ga 3.856 0.044 37.511", "Ga 0.003 3.895 37.514", "P 1.930 0.036 38.869", "P 5.779 3.887 38.874", "P 5.778 0.036 38.872", "P 1.929 3.886 38.870", "Ga 1.928 1.959 40.230", "Ga 5.777 5.809 40.232", "Ga 1.928 5.809 40.230", "Ga 5.777 1.959 40.232", "P 3.852 1.951 41.588", "P 0.003 5.801 41.588", "P 3.852 5.802 41.589", "P 0.003 1.952 41.588", "Ga 0.001 0.025 42.946", "Ga 3.851 3.874 42.946", "Ga 3.850 0.025 42.950", "Ga 0.001 3.874 42.949", "P 1.923 0.017 44.305", "P 5.773 3.867 44.304", "P 5.778 0.017 44.305", "P 1.928 3.867 44.305", "Ga 1.924 1.940 45.664", "Ga 5.774 5.789 45.664", "Ga 1.924 5.789 45.664", "Ga 5.774 1.940 45.664", "P 3.849 1.924 47.022", "P -0.001 5.774 47.022", "P 3.849 5.790 47.022", "P -0.001 1.940 47.022", "Ga -0.003 0.005 48.363", "Ga 3.847 3.855 48.363", "Ga 3.847 0.005 48.399", "Ga -0.003 3.855 48.399", "P 1.901 -0.002 49.739", "P 5.751 3.847 49.739", "P 5.792 -0.002 49.739", "P 1.943 3.847 49.739", "Ga 1.921 1.920 51.098", "Ga 5.770 5.770 51.098", "Ga 1.920 5.770 51.098", "Ga 5.770 1.920 51.098", "P 3.845 1.867 52.459", "P -0.005 5.716 52.459", "P 3.845 5.810 52.459", "P -0.005 1.960 52.459", "Ga -0.006 -0.014 53.838", "Ga 3.844 3.836 53.839", "Si 3.844 -0.014 53.795", "Si -0.006 3.836 53.796", "Cl 1.638 1.515 22.484"]}, "notes_on_the_results": {"warnings": ["A form of the main sites' sort that r²SCAN puts up to 1.1 eV lower was set aside, in which an atom beside Cl bonds to one beside its copy in the next cell. Where such forms were tried in a wider cell of bulk-like Si, they didn't survive."]}, "run_times": ["r²SCAN relaxation in our DFT code, 51 runs (160 to 161 atoms): 74 to 2,555 s each on 16 vCPUs (AMD EPYC, Intel Xeon).", "search of the dopant's sites with the learned potential PET-MAD (160 atoms): 455 s on 16 vCPUs (AMD EPYC).", "r²SCAN single point in our DFT code, 22 runs (2 to 161 atoms): 4 to 1,010 s each on 16 vCPUs (AMD EPYC, Intel Xeon).", "r²SCAN single point in our DFT code, 2 runs (161 atoms): 338 to 933 s each on 60 vCPUs (AMD EPYC, Intel Xeon).", "run in our DFT code that needed a larger machine (160 atoms): 222 s on 16 vCPUs (AMD EPYC).", "HSE06 single point in our DFT code, 5 runs (160 to 161 atoms): 172 to 349 s each on 60 vCPUs (Intel Xeon).", "HSE06 single point in our DFT code (160 atoms): 110 s on 16 vCPUs (AMD EPYC).", "HSE06 single point in our DFT code, 4 runs (161 atoms): 213 to 295 s each on 32 vCPUs (AMD EPYC).", "r²SCAN band edges of a bulk crystal in our DFT code, 4 runs (2 atoms): 4 to 9 s each on 16 vCPUs (AMD EPYC).", "HSE06 band edges of a bulk crystal in our DFT code, 2 runs (2 atoms): 6 to 13 s each on 16 vCPUs (AMD EPYC)."]}